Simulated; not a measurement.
{"formula": "NaIO4", "space_group": "I4_1/a", "property": "band gap", "method": {"name": "HSE06, without phonons or spin–orbit coupling, but for the values that name the coupling", "program": "dft", "known_error": "In our tests on 150 semiconductors to which it gave 1 to 4 eV, HSE06 missed the measured gap by 0.3 eV on average, and was up to about 1 eV too narrow in ionic ones."}, "notes": ["The change that spin–orbit coupling makes to the gap is from HSE06 made self-consistent with it.", "Coordinates of k are in the reciprocal axes of the conventional cell."], "values": {"band_gap_eV": 3.91, "gap_type": "indirect", "valence_top_at": "zone-boundary point k = (0, 0, 1)", "conduction_bottom_at": "Γ", "least_direct_gap_eV": 3.94, "least_direct_gap_at": "Γ", "band_gap_with_spin_orbit_eV": 3.92, "gap_type_with_spin_orbit": "indirect, but nearly direct", "least_direct_gap_with_spin_orbit_eV": 3.94}, "structure": {"origin_choice": 2, "cell": {"a": 5.32, "c": 11.828}, "sites": [["Na", "4a", 0, 0.25, 0.125], ["I", "4b", 0, 0.25, 0.625], ["O", "16f", 0.1519, 0.0138, 0.7066]], "relaxed_in": "r²SCAN", "starting_structure": "a measured one from the Crystallography Open Database"}, "ground_state": {"method": "r²SCAN", "program": "dft", "energy_above_hull_meV_per_atom": 111, "band_gap_eV": 2.66, "band_gap_with_spin_orbit_eV": 2.66, "magnetic_order": "none"}, "run_times": {"this_property": ["HSE06 single point with band energies (12 atoms, 75 k-points, bands at 5 k-points): 26 s on 16 vCPUs (AMD EPYC).", "HSE06 single point (12 atoms, 32 k-points): 8 s on 16 vCPUs (AMD EPYC).", "HSE06+SOC single point (12 atoms, 32 k-points): 41 s on 16 vCPUs (AMD EPYC).", "Together these used 20 vCPU-minutes."]}}